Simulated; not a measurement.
{"formula": "Mg2TiO4", "space_group": "Fd-3m", "property": "lattice thermal conductivity", "of": {"temperature_K": 600}, "method": {"name": "the phonons' Boltzmann equation with three-phonon, four-phonon and isotope scattering, and wave-like tunnelling between branches, on forces from r²SCAN", "program": "The DFT code, phono3py 4.13 and FourPhonon 1.3, with our own scripts for the force constants", "known_error": "In our test of r²SCAN near 300 K on 44 crystals that are bonded in three dimensions, it lay typically 13% above single crystals' measured values and 50% above polycrystals', and one in ten was off by a factor of 2."}, "notes": ["The crystal is taken as perfectly ordered, and any mixing of its elements on one kind of site, as in a solid solution, would usually lower the conductivity, and greatly if their masses differ widely.", "The conductivity is a mean over directions, for the perfect lattice as it is at 0 K, whether or not that survives to this temperature.", "The force constants were fitted to the forces in 44 randomly displaced supercells, with Born charges found by perturbation theory with r²SCAN.", "The strongest bonds set the cubic forces' share, which says little of a loosely held atom.", "The carriers' medians are weighted by the heat that each mode carries, and that of the free path needn't be the product of the other two. These medians follow whichever modes still carry the heat, so more scattering can raise them.", "Branches are counted from the lowest at each wavevector.", "The phonons' mesh has 729 wavevectors, and a listed mode's share of the heat is that of all its equivalent wavevectors together. The modes nearest Γ also stand for the longer waves that the mesh misses, so their shares, and those of the lowest frequencies, depend on the mesh.", "Tunnelling between branches is in the conductivity, and is left out of the shares of the heat and of the medians.", "The grains' walls are taken to scatter every phonon.", "Wavevectors q are in the reciprocal axes of the conventional cell.", "The remaining notes are on the crystal's structure and ground state.", "In a wide-gap oxide of Ti, V, Nb, Ta, Mo or W, the gap in r²SCAN is typically 0 to 15% below the measured edge of absorption, by our tests."], "structure": {"origin_choice": 2, "cell": {"a": 8.378}, "sites": [["Mg", "16c", 0, 0, 0], ["Ti", "8b", 0.375, 0.375, 0.375], ["O", "32e", 0.2482, 0.2482, 0.2482]], "relaxed_in": "r²SCAN", "starting_structure": "a calculated one from the Open Quantum Materials Database"}, "values": {"conductivity_W_per_m_K": 13, "isotopically_pure_conductivity_W_per_m_K": 13, "conductivity_in_100_nm_grains_W_per_m_K": 8.9, "frequency_below_which_heat_is_carried_in_100_nm_grains_cm-1": {"50%": 153, "90%": 340}, "percent_of_heat_by_the_lowest_three_branches_in_100_nm_grains": 67, "lattice_thermal_diffusivity_mm2_per_s": 3.6, "isochoric_heat_capacity_MJ_per_m3_K": 3.6, "heat_carriers": {"median_free_path_nm": 26, "median_speed_km_per_s": 4.9, "median_lifetime_ps": 5.4, "percent_of_heat_capacity_that_carries_half_the_heat": 0.95}, "frequency_below_which_heat_is_carried_cm-1": {"50%": 115, "90%": 289}, "percent_of_heat_by_frequency_cm-1": {"0 to 50": 16, "50 to 100": 25, "100 to 150": 22, "150 to 200": 15, "200 to 250": 7, "250 to 300": 5, "300 to 350": 3, "350 to 400": 2, "over 400": 5}, "percent_of_heat_by_branch": {"1": 20, "2": 35, "3": 21, "4": 2, "5": 1, "6": 3, "7 to 42": 18}, "modes_that_carry_the_most_heat": [{"branch": 3, "at": "q = (1/9, 1/9, 1/9)", "equivalent_wavevectors": 8, "frequency_cm-1": 70, "speed_km_per_s": 9.0, "lifetime_ps": 22, "percent_of_heat": 8.3}, {"branch": 2, "at": "q = (2/9, 0, 0)", "equivalent_wavevectors": 6, "frequency_cm-1": 47, "speed_km_per_s": 5.2, "lifetime_ps": 67, "percent_of_heat": 6.0}, {"branch": 1, "at": "q = (2/9, 0, 0)", "equivalent_wavevectors": 6, "frequency_cm-1": 47, "speed_km_per_s": 5.2, "lifetime_ps": 67, "percent_of_heat": 6.0}, {"branch": 2, "at": "q = (2/9, 2/9, 0)", "equivalent_wavevectors": 12, "frequency_cm-1": 66, "speed_km_per_s": 5.2, "lifetime_ps": 29, "percent_of_heat": 4.4}, {"branch": 2, "at": "q = (1/3, 1/9, 1/9)", "equivalent_wavevectors": 24, "frequency_cm-1": 74, "speed_km_per_s": 4.9, "lifetime_ps": 13, "percent_of_heat": 3.1}, {"branch": 2, "at": "q = (4/9, 2/9, 0)", "equivalent_wavevectors": 24, "frequency_cm-1": 103, "speed_km_per_s": 5.0, "lifetime_ps": 13, "percent_of_heat": 2.9}, {"branch": 3, "at": "q = (1/3, 1/9, 1/9)", "equivalent_wavevectors": 24, "frequency_cm-1": 128, "speed_km_per_s": 8.3, "lifetime_ps": 3.2, "percent_of_heat": 2.2}, {"branch": 3, "at": "q = (2/9, 2/9, 0)", "equivalent_wavevectors": 12, "frequency_cm-1": 111, "speed_km_per_s": 8.5, "lifetime_ps": 5.6, "percent_of_heat": 2.2}], "heat_capacity_weighted_anharmonic_linewidth_percent_of_frequency": 2.3, "cubic_forces_at_classical_thermal_displacements_percent_of_harmonic": 22, "four_phonon_percent_of_heat_carrying_phonons_scattering": 8, "tunnelling_percent_of_conductivity": 7}, "ground_state": {"method": "r²SCAN", "program": "dft", "energy_above_hull_meV_per_atom": 0, "magnetic_order": "none"}, "notes_on_the_results": {"notes": ["The conductivity would be 9% higher without four-phonon scattering, and unchanged in the relaxation-time approximation.", "Our own correction for the longest sound waves, which phono3py's mesh samples poorly, gives 12% of the conductivity.", "Tunnelling isn't calculated again for the mean values without four-phonon scattering, with one isotope of each element and in grains, but is held at 0.96 W/(m K).", "By the fitted force constants, the lowest optical mode at Γ is 208 cm⁻¹, with 78% of its kinetic energy on Mg and 22% on O; and the lowest mode of the waves that double the cell, at L, is 148 cm⁻¹, moving the atoms mostly across the wavevector, with 40% of its kinetic energy on O, 37% on Mg and 23% on Ti.", "A separate calculation of its harmonic spectrum, by frozen waves, found no imaginary mode at its own wavevectors."]}, "run_times": {"this_property": ["Drawing of randomly displaced supercells: 1 s on 4 vCPUs (AMD EPYC).", "r²SCAN single point, 40 runs: from 9 s (42 atoms, 4 k-points) to 26 s (56 atoms, 2×2×2 k-mesh) on 4 vCPUs (AMD EPYC), summing to 12 min.", "r²SCAN single point, 8 runs (70 atoms): from 10 s (2×2×2 k-mesh) to 17 s (12 k-points) on 16 vCPUs (AMD EPYC), summing to 1.7 min.", "r²SCAN DFPT permittivity and Born charges with their ground state (14 atoms, 4×4×4 k-mesh, further k-points of its own for the field's response): 15 s on 4 vCPUs (AMD EPYC).", "phono3py and FourPhonon, phonon Boltzmann transport with three-phonon scattering and randomly sampled four-phonon processes, after a fit of force constants to given forces (14 atoms, 729 three-phonon q-points): 71 s on 16 vCPUs (Intel Xeon).", "Together these used 96 vCPU-minutes."]}}